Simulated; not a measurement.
{"material": "amorphous W₅₉Mo₃₁B₁₀", "family": "amorphous metals", "design": {"base": "W", "second": "Mo", "second_percent": 31, "third": "B", "third_percent": 10, "fourth": null, "fourth_percent": 0}, "nominal_atomic_percent": {"B": 10.0, "Mo": 31.0, "W": 59.0}, "method": "One cell of this glass, which learned potentials quenched from the melt and DFT then relaxed. One cell's values scatter about the glass's. So fast a quench leaves more disorder than a real glass has, and the composition may really crystallise or unmix. VASP then calculated the cells in r²SCAN at one k-point, without spin. A cell counts as relaxed if no force is over 0.15 eV/Å. For the moduli, our DFT code relaxed the atoms of this cell further, to a tolerance of 0.01 eV/Å, in r²SCAN at one k-point, at VASP's volume and with spin treated as in VASP. No atom moved by more than 0.06 Å. Our DFT code then relaxed the atoms again under each of six strains, at ±1%. A cell gives no moduli if an atom then moves by over 0.15 Å. One k-point is coarse for a metal, so a finer mesh could move the moduli either way. The moduli are Voigt's averages, an upper bound. Neighbours are counted within the mean of their solid-angle shells (but within 0.4 Å of the sum of their covalent radii for a pair of B or P with B, Si, P or Ge), and their means are over the atoms. The mean bond length averages each kind of bond's median. The formation energy is from the elements' crystals and molecules, whose runs had their own cutoff and k-meshes, with no correction.", "check_against_measurements": {"summary": "Against measurements on amorphous metals, this method's mean error, and its root-mean-square error in a change, were: density 3% high and 9% (31 cases); Young's modulus 9% low and 17% (58 cases, and 2 with no value). Over amorphous materials of all sorts, they were 1% high and 2% for 50 bond lengths, and 1% high and 13% for 53 coordination numbers. No formation energy or thermal conductivity was compared. Magnetisations were compared almost only for alloys rich in Fe, Co and Ni. The spins start parallel, so a dilute alloy can keep a moment here and really be no ferromagnet, as Co₄₅Y₅₅ did, with 0.12 T. Moduli for which DFT relaxed the atoms under strain, as here, weren't compared with measurements. In those that were, a learned potential proposed how the atoms shift, which relaxes them less fully, and so gives stiffer values. So this record's method is probably further below measured moduli, on average, than that comparison shows.", "properties": {"density": {"bar": "missed, with an error in a change of 9%, against a bar of 5.5% and 80% for predicting no change", "least_change_taken_as_resolved": "10%"}, "Young's modulus": {"bar": "unchecked", "least_change_taken_as_resolved": "22%"}}}, "atoms_in_the_cell": {"B": 10, "Mo": 31, "W": 59}, "density_g_per_cm3": 15.129, "youngs_modulus_gpa": 185.668, "mean_coordination": 12.72, "mean_bond_length_angstrom": 2.82, "formation_energy_ev_per_atom": 0.286, "bulk_modulus_gpa": 271.738, "shear_modulus_gpa": 66.974, "failures": [], "structure_from_the_learned_potential": {"cubic_cell_side_angstrom": 11.537, "positions_angstrom": {"B": [[6.855, 4.686, 0.595], [4.696, 7.513, 1.394], [0.57, 3.031, 5.806], [1.309, 11.475, 7.46], [2.582, 8.062, 7.107], [11.184, 11.187, 4.708], [3.933, 5.393, 10.379], [1.877, 1.911, 10.135], [7.635, 1.097, 0.457], [0.318, 6.182, 9.507]], "Mo": [[9.983, 3.763, 3.984], [10.903, 3.452, 1.135], [1.256, 4.284, 10.41], [2.923, 7.365, 2.701], [7.839, 6.062, 10.651], [5.722, 2.377, 4.182], [1.31, 3.206, 3.502], [2.593, 6.978, 0.16], [5.885, 4.045, 10.089], [3.411, 3.899, 8.515], [0.007, 5.881, 2.797], [6.969, 6.495, 5.933], [4.507, 7.605, 6.024], [7.787, 8.672, 3.858], [4.671, 5.272, 1.132], [5.601, 10.294, 10.643], [6.952, 7.873, 8.431], [5.178, 4.723, 5.887], [2.913, 9.502, 10.632], [10.096, 10.36, 2.95], [11.455, 1.131, 2.981], [10.193, 9.597, 8.63], [2.757, 5.805, 6.607], [6.135, 9.211, 1.678], [7.756, 10.441, 8.195], [3.642, 3.145, 11.126], [10.21, 9.575, 0.026], [8.831, 0.097, 10.189], [10.091, 4.592, 9.546], [3.08, 2.936, 5.67], [2.598, 6.788, 9.077]], "W": [[5.474, 2.63, 7.364], [1.691, 9.544, 8.458], [10.675, 7.944, 4.511], [1.297, 0.899, 5.435], [10.969, 6.293, 0.161], [1.909, 4.768, 1.35], [9.221, 10.413, 5.675], [7.504, 1.011, 6.268], [0.74, 4.647, 7.803], [0.231, 9.779, 6.281], [0.531, 8.277, 1.903], [3.264, 5.121, 3.91], [4.588, 0.547, 5.365], [7.718, 4.831, 8.224], [3.484, 9.654, 1.504], [8.928, 4.886, 1.518], [6.321, 9.599, 5.997], [6.671, 4.5, 3.201], [1.285, 2.101, 7.942], [5.535, 0.289, 1.952], [3.503, 0.581, 0.09], [9.664, 1.318, 4.857], [0.997, 10.77, 1.092], [3.801, 2.892, 2.366], [9.73, 7.141, 9.241], [10.143, 2.982, 7.013], [2.898, 0.609, 3.135], [8.377, 3.053, 11.108], [9.321, 7.8, 1.766], [8.969, 8.049, 6.566], [5.511, 6.959, 3.654], [0.413, 5.187, 5.243], [4.571, 9.637, 3.95], [8.329, 1.895, 2.558], [5.517, 0.069, 7.859], [5.94, 1.342, 10.285], [10.936, 2.23, 9.893], [5.18, 5.93, 8.357], [8.738, 6.182, 3.981], [1.405, 10.056, 3.715], [0.593, 11.447, 10.092], [8.113, 10.647, 1.323], [7.812, 3.689, 5.648], [3.19, 0.38, 8.904], [8.021, 2.172, 8.608], [5.133, 7.466, 10.694], [1.361, 1.943, 0.787], [10.373, 0.461, 7.682], [7.22, 11.287, 3.899], [0.282, 7.291, 7.407], [7.787, 8.823, 10.784], [4.468, 9.002, 8.349], [6.095, 2.716, 1.11], [3.102, 10.158, 6.199], [1.82, 7.702, 4.945], [6.907, 6.79, 1.467], [9.718, 5.577, 6.614], [0.525, 8.307, 10.358], [10.119, 0.852, 0.696]]}}, "structure_relaxed_by_dft": {"cubic_cell_side_angstrom": 11.52, "positions_angstrom": {"B": [[6.86, 4.678, 0.54], [4.698, 7.511, 1.399], [0.137, 2.665, 5.315], [1.154, 11.518, 7.574], [2.508, 8.023, 7.073], [11.19, 11.149, 4.693], [3.846, 5.352, 10.429], [1.837, 2.048, 10.022], [7.569, 1.075, 0.463], [0.285, 6.282, 9.585]], "Mo": [[9.953, 3.74, 3.969], [10.905, 3.485, 1.147], [1.295, 4.4, 10.476], [2.924, 7.343, 2.714], [7.629, 6.032, 10.481], [5.73, 2.361, 4.154], [1.425, 3.16, 3.464], [2.628, 7.039, 0.188], [5.853, 3.98, 10.065], [3.299, 3.81, 8.513], [0.129, 5.839, 2.925], [6.94, 6.48, 5.913], [4.516, 7.587, 6.073], [7.808, 8.673, 3.84], [4.687, 5.291, 1.126], [5.669, 10.254, 10.575], [6.898, 7.863, 8.404], [5.12, 4.682, 5.902], [2.95, 9.564, 10.57], [10.074, 10.351, 2.952], [11.453, 1.157, 3.07], [10.295, 9.66, 8.613], [2.689, 5.701, 6.634], [6.147, 9.203, 1.714], [7.825, 10.429, 8.211], [3.652, 3.099, 11.098], [10.252, 9.609, 0.028], [8.835, 0.151, 10.169], [9.991, 4.714, 9.704], [3.19, 2.799, 5.639], [2.621, 6.808, 9.095]], "W": [[5.409, 2.568, 7.385], [1.729, 9.57, 8.424], [10.648, 7.855, 4.552], [1.45, 0.776, 5.452], [11.033, 6.296, 0.235], [1.97, 4.787, 1.381], [9.229, 10.385, 5.692], [7.467, 0.973, 6.297], [0.612, 4.75, 8.013], [0.252, 9.767, 6.266], [0.555, 8.26, 1.921], [3.318, 5.096, 3.922], [4.63, 0.51, 5.393], [7.663, 4.825, 8.104], [3.508, 9.668, 1.484], [8.922, 4.932, 1.501], [6.326, 9.576, 5.991], [6.676, 4.481, 3.196], [1.196, 2.2, 7.8], [5.595, 0.268, 1.882], [3.512, 0.557, 0.051], [9.578, 1.28, 4.833], [1.001, 10.779, 1.094], [3.826, 2.817, 2.316], [9.695, 7.234, 9.223], [10.086, 3.059, 6.972], [2.898, 0.544, 3.067], [8.377, 3.024, 11.145], [9.35, 7.743, 1.784], [8.945, 8.048, 6.614], [5.5, 6.965, 3.662], [0.457, 5.005, 5.349], [4.56, 9.593, 3.927], [8.383, 1.898, 2.521], [5.509, 11.482, 7.832], [5.939, 1.358, 10.247], [10.906, 2.318, 9.872], [5.124, 5.883, 8.365], [8.701, 6.152, 3.986], [1.414, 10.008, 3.712], [0.587, 0.005, 10.02], [8.128, 10.624, 1.268], [7.724, 3.669, 5.668], [3.188, 0.441, 8.849], [8.009, 2.203, 8.604], [5.164, 7.554, 10.718], [1.356, 1.968, 0.732], [10.352, 0.566, 7.695], [7.195, 11.271, 3.909], [0.273, 7.316, 7.41], [7.843, 8.847, 10.755], [4.406, 8.956, 8.337], [6.111, 2.745, 1.11], [3.135, 10.055, 6.099], [1.779, 7.592, 4.949], [6.936, 6.785, 1.446], [9.719, 5.583, 6.586], [0.554, 8.368, 10.373], [10.148, 0.85, 0.692]]}}, "run_times": ["tight r²SCAN relaxation in our DFT code, 6 runs (100 atoms): 34 to 63 s each on 16 vCPUs (AMD EPYC).", "r²SCAN relaxations in our DFT code at a strain of each sign, 21 runs (100 atoms): 63 to 133 s each on 16 vCPUs (AMD EPYC, Intel Xeon)."]}